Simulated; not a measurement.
{"material": "amorphous SiO₂/largely crystalline HfO₂ with an oxide layer of 75% Ho and 25% Gd", "family": "dipole layers between amorphous silica and largely crystalline hafnia", "design": {"dopant": "Ho", "codopant": "Gd", "share": 25}, "added_cations_1e14_per_cm2": {"Gd": 1.81, "Ho": 5.44}, "method": "Learned potentials made this structure. NEP89 quenched the two films, and PET-MAD relaxed them, and then, with every mass set to 25 u, melted the middle of the stack at 5000 K, held it at 3200 K for 4.5 ps, cooled it to 1400 K in 9 ps and then to 100 K, and relaxed it. r²SCAN in VASP at 420 eV (PAW, Γ point, dipole correction) then relaxed it for up to 12 steps, towards 0.12 eV/Å. Atoms tagged 0 stayed where the potentials put them, and those tagged 2 moved as one body. A threshold shift is the vacuum step of a blank, which is the same stack with a layer of HfO₂, less this stack's. The learned potential is poor for open 4f shells, so it melted Y in place of Gd, and only the DFT relaxation tells the two apart. There Gd is trivalent, with its 4f electrons held in the core, so their levels are left out of the gap. The learned potential is poor for open 4f shells, so it melted Y in place of Ho, and only the DFT relaxation tells the two apart. There Ho is trivalent, with its 4f electrons held in the core, so their levels are left out of the gap. Our DFT code has no PAW file of Eu, Gd or Yb with 4f in the core, so VASP calculated these cells. The undoped ones are our DFT code's.", "check_against_measurements": "This method missed its check: for six elements, differences between mean shifts were 0.32 V off, where 0.25 was allowed and predicting no change gives 0.44. That supports a large change's direction, and not its size. The other quantities are unchecked. Measured with Gd alone, in other stacks: about −0.35 V from a cap of unknown dose, though +0.11 V without the gate's silicon overlayer (Caraveo-Frescas et al., Applied Physics Letters, 2012). No measured shift was compared for Ho.", "limits": "There is no silicon channel, gate metal or fixed charge, and the layer was put at the interface by hand. The potentials have no explicit long-range electrostatics. PET-MAD's energies favour large dipoles more than r²SCAN's do, so it probably exaggerates differences between layers. The slab's free faces can set its gap. The melt's height is fixed by an assumed volume for each oxide, which the added thickness mostly repeats.", "note": "This is one small glass. Its step scatters from glass to glass by 0.6 to 1.2 V, depending on the layer, so only the mean of many is a prediction. A state's shares are of its weight inside VASP's PAW spheres, and another division would give other shares.", "caution": "Some of these results are doubtful; see the notes after them.", "zero_of_the_shifts": "The blank only adds HfO₂ to HfO₂, which should shift nothing, yet its vacuum step lies 0.26 ± 0.05 V from that of the stack with no layer, for an unknown cause. So the zero of these shifts is unsure by about that much, and those from the blank were mostly more negative than the measured ones. This layer's mean shift is negative from the blank and positive from the stack with no layer, so the calculation doesn't show which way it moves a threshold.", "threshold_shift_of_all_cells_V": {"mean": -0.245, "standard_error": 0.076, "cells": 127, "mean_from_the_stack_with_no_layer": 0.015}, "r2SCAN": {"vacuum_step_hafnia_less_silica_eV": -2.504, "slab_gap_eV": 3.589, "highest_filled_state_shares": {"O": 0.93, "Si": 0.01, "Hf": 0.01, "Ho": 0.05, "Gd": 0.0}, "lowest_empty_state_shares": {"O": 0.16, "Si": 0.0, "Hf": 0.84, "Ho": 0.0, "Gd": 0.0}, "threshold_shift_V": 1.227, "largest_force_left_eV_per_angstrom": 0.255, "dopants": {"Gd": {"effective_coordination_number": 5.43, "oxygen_bond_angstrom": 2.312, "share_of_its_oxygens_on_Si": 0.4, "share_of_its_oxygens_on_Hf": 0.6}, "Ho": {"effective_coordination_number": 5.35, "oxygen_bond_angstrom": 2.256, "share_of_its_oxygens_on_Si": 0.43, "share_of_its_oxygens_on_Hf": 0.57}}, "Si_O_Si_bridges": 40, "oxygens_on_one_Si": 16, "O_O_bonds": 0}, "structure_from_the_learned_potentials": {"cell_angstrom": [10.5, 10.5, 29.0], "elements": "O O O O O O Si O Si Si Si O O O O O Si Si Si O O O O O O Si Si Si O O O Si O O O O Si O O O O Si O O O O Si Si O O Si Si O O Si O O O O O Si Si Si Si O O O Si O O O Si O O Hf O O Hf Hf Hf O O O Hf O O O O Hf O O O Hf O O Hf O O O O Hf O Hf O O Hf O O O O O O Hf Hf Hf O Hf Hf O O O Hf Hf O Hf O O O Hf O Hf O O O O O O O O Hf Hf O O Hf Ho Ho Ho Gd O Ho Ho O O O O O O Ho Gd O O O O O", "tags": "01000110010010111010110110011101111010000110111101110000110000011010101022221112112112212212212122211122122221112211111112221112121121212122221111111111111111111111", "positions_angstrom": [[2.609, 7.785, 8.078], [6.177, 6.395, 11.658], [5.663, 5.964, 8.295], [4.306, 8.141, 6.13], [8.296, 1.01, 5.966], [8.699, 6.467, 12.168], [8.829, 3.264, 10.805], [8.242, 5.737, 7.29], [5.286, 4.387, 8.229], [2.141, 2.015, 11.028], [10.488, 8.053, 6.244], [6.395, 3.799, 7.22], [5.635, 0.367, 13.391], [2.153, 3.563, 5.51], [5.222, 3.572, 9.626], [1.264, 5.746, 9.18], [4.991, 7.232, 12.3], [8.825, 5.439, 5.804], [1.264, 7.36, 8.886], [3.838, 4.085, 7.567], [1.237, 8.301, 10.181], [7.499, 9.962, 17.991], [0.274, 1.742, 5.8], [8.5, 1.933, 9.915], [6.597, 4.18, 17.22], [6.728, 1.001, 6.297], [0.624, 3.317, 6.044], [7.115, 0.748, 18.924], [7.753, 6.856, 9.597], [8.993, 2.802, 12.365], [6.477, 1.127, 7.925], [6.02, 0.074, 9.03], [6.143, 2.767, 11.973], [5.364, 0.902, 10.223], [1.896, 0.445, 10.585], [6.797, 8.0, 7.314], [0.888, 4.137, 9.152], [1.538, 8.068, 5.726], [9.853, 0.628, 7.994], [2.889, 5.972, 6.055], [6.051, 10.086, 5.873], [5.309, 4.112, 16.173], [9.893, 10.204, 10.434], [4.785, 4.361, 5.15], [3.683, 2.277, 11.502], [1.953, 3.07, 9.779], [0.86, 9.71, 10.905], [8.931, 0.448, 9.383], [9.567, 6.902, 5.506], [10.13, 3.966, 10.14], [4.791, 9.547, 13.037], [7.652, 6.056, 11.022], [9.976, 4.324, 5.474], [4.895, 9.647, 8.194], [7.15, 6.618, 8.107], [6.222, 2.207, 5.313], [4.837, 5.538, 15.56], [7.542, 10.028, 9.396], [7.487, 4.775, 5.041], [0.604, 3.731, 7.598], [3.409, 4.463, 6.033], [5.507, 8.925, 6.876], [6.265, 3.812, 5.599], [5.144, 2.429, 10.789], [2.275, 9.82, 17.986], [0.049, 7.833, 7.896], [2.672, 7.631, 15.141], [2.859, 7.511, 6.494], [9.917, 9.897, 17.518], [9.984, 9.557, 5.895], [4.775, 8.73, 11.602], [9.77, 0.587, 6.387], [8.839, 3.646, 21.945], [1.846, 8.897, 21.952], [7.09, 10.311, 22.43], [3.59, 1.251, 23.959], [7.294, 7.629, 19.882], [8.522, 9.407, 16.139], [2.066, 2.141, 20.316], [5.341, 2.398, 23.533], [0.795, 9.302, 12.465], [7.243, 7.708, 16.337], [3.595, 8.942, 23.91], [1.393, 8.939, 14.268], [2.556, 3.372, 14.873], [1.843, 6.175, 22.142], [7.092, 6.502, 23.955], [9.178, 4.49, 18.095], [7.091, 5.06, 22.429], [1.842, 3.647, 21.948], [3.424, 7.641, 20.599], [5.344, 3.644, 21.946], [3.591, 10.31, 22.434], [1.379, 5.106, 17.047], [8.841, 8.895, 21.949], [5.229, 7.666, 20.002], [0.093, 6.501, 23.957], [5.34, 0.923, 22.145], [7.092, 1.252, 23.955], [0.595, 5.333, 13.915], [0.971, 0.562, 17.073], [7.187, 4.362, 20.083], [8.84, 2.398, 23.53], [3.593, 3.693, 23.904], [3.203, 0.278, 20.21], [1.844, 7.646, 23.535], [1.842, 0.925, 22.144], [0.091, 1.253, 23.957], [3.593, 6.5, 23.955], [4.196, 3.739, 17.362], [0.078, 2.17, 20.489], [3.54, 3.522, 19.99], [0.092, 10.312, 22.433], [3.592, 5.06, 22.429], [0.316, 5.903, 18.516], [1.544, 7.308, 18.837], [5.314, 3.858, 19.211], [2.179, 3.338, 16.844], [1.549, 2.128, 18.412], [4.813, 10.082, 16.078], [9.349, 7.313, 18.417], [5.342, 7.647, 23.531], [1.842, 2.398, 23.533], [0.091, 8.943, 23.908], [4.173, 0.107, 17.844], [7.33, 10.438, 20.317], [1.232, 0.134, 15.18], [8.841, 0.922, 22.142], [2.032, 8.876, 19.832], [5.34, 8.895, 21.946], [8.811, 8.964, 19.55], [4.801, 8.701, 18.364], [5.342, 6.172, 22.14], [0.029, 4.95, 20.272], [7.089, 8.944, 23.905], [1.302, 2.309, 12.35], [7.092, 3.695, 23.907], [5.301, 5.871, 19.034], [0.089, 3.694, 23.904], [0.091, 5.062, 22.43], [8.842, 7.647, 23.534], [8.842, 6.174, 22.143], [8.603, 3.988, 14.785], [9.141, 3.41, 19.92], [9.192, 6.218, 14.162], [3.808, 1.337, 14.58], [4.945, 7.888, 16.006], [0.213, 3.166, 13.9], [9.882, 8.334, 14.96], [2.755, 5.616, 14.309], [7.188, 2.119, 13.602], [8.2, 1.95, 18.724], [8.197, 0.758, 15.413], [7.738, 4.469, 10.675], [3.718, 6.334, 12.573], [3.292, 9.891, 13.576], [5.551, 2.877, 15.13], [7.497, 6.107, 18.194], [8.571, 2.853, 16.588], [3.079, 1.387, 16.642], [0.264, 2.434, 16.229], [5.379, 8.103, 13.779], [5.64, 1.437, 18.697], [0.119, 9.648, 20.245]]}, "structure_after_r2SCAN": {"cell_angstrom": [10.5, 10.5, 29.0], "elements": "O O O O O O Si O Si Si Si O O O O O Si Si Si O O O O O O Si Si Si O O O Si O O O O Si O O O O Si O O O O Si Si O O Si Si O O Si O O O O O Si Si Si Si O O O Si O O O Si O O Hf O O Hf Hf Hf O O O Hf O O O O Hf O O O Hf O O Hf O O O O Hf O Hf O O Hf O O O O O O Hf Hf Hf O Hf Hf O O O Hf Hf O Hf O O O Hf O Hf O O O O O O O O Hf Hf O O Hf Ho Ho Ho Gd O Ho Ho O O O O O O Ho Gd O O O O O", "tags": "01000110010010111010110110011101111010000110111101110000110000011010101022221112112112212212212122211122122221112211111112221112121121212122221111111111111111111111", "positions_angstrom": [[2.609, 7.785, 8.078], [6.292, 6.517, 11.649], [5.663, 5.964, 8.295], [4.306, 8.141, 6.13], [8.296, 1.01, 5.966], [8.848, 6.626, 12.007], [8.813, 3.319, 10.783], [8.242, 5.737, 7.29], [5.286, 4.387, 8.229], [2.182, 2.014, 11.022], [10.488, 8.053, 6.244], [6.395, 3.799, 7.22], [5.657, 0.602, 13.166], [2.153, 3.563, 5.51], [5.194, 3.597, 9.615], [1.275, 5.754, 9.188], [5.098, 7.46, 12.091], [8.825, 5.439, 5.804], [1.265, 7.364, 8.877], [3.838, 4.085, 7.567], [1.224, 8.333, 10.151], [7.768, 10.44, 17.807], [0.274, 1.742, 5.8], [8.489, 1.978, 9.905], [6.731, 4.735, 16.998], [6.728, 1.001, 6.297], [0.624, 3.317, 6.044], [7.265, 1.26, 18.64], [7.782, 6.937, 9.55], [9.013, 2.915, 12.356], [6.477, 1.127, 7.925], [6.016, 0.07, 9.029], [6.203, 2.893, 11.871], [5.356, 0.943, 10.192], [1.888, 0.479, 10.538], [6.797, 8.0, 7.314], [0.901, 4.154, 9.146], [1.538, 8.068, 5.726], [9.853, 0.628, 7.994], [2.889, 5.972, 6.055], [6.051, 10.086, 5.873], [5.485, 4.544, 15.903], [9.884, 10.268, 10.444], [4.785, 4.361, 5.15], [3.739, 2.282, 11.513], [1.968, 3.109, 9.828], [0.85, 9.737, 10.859], [8.918, 0.485, 9.374], [9.567, 6.902, 5.506], [10.166, 3.965, 10.163], [4.852, 9.777, 12.79], [7.734, 6.152, 10.97], [9.976, 4.324, 5.474], [4.895, 9.647, 8.194], [7.15, 6.618, 8.107], [6.222, 2.207, 5.313], [4.972, 5.934, 15.25], [7.54, 10.054, 9.422], [7.487, 4.775, 5.041], [0.604, 3.731, 7.598], [3.409, 4.463, 6.033], [5.507, 8.925, 6.876], [6.265, 3.812, 5.599], [5.192, 2.462, 10.751], [2.478, 10.377, 17.69], [0.049, 7.833, 7.896], [2.835, 8.0, 15.009], [2.859, 7.511, 6.494], [10.171, 10.457, 17.184], [9.984, 9.557, 5.895], [4.998, 8.949, 11.354], [9.77, 0.587, 6.387], [8.932, 4.308, 21.64], [1.94, 9.559, 21.647], [7.183, 10.972, 22.126], [3.683, 1.913, 23.654], [7.399, 8.147, 19.694], [8.719, 9.789, 15.997], [2.208, 2.757, 20.0], [5.434, 3.06, 23.228], [0.795, 9.318, 12.41], [7.368, 8.134, 16.152], [3.688, 9.604, 23.606], [1.549, 9.267, 14.168], [2.658, 3.877, 14.566], [1.936, 6.837, 21.838], [7.186, 7.163, 23.65], [9.305, 5.064, 17.818], [7.184, 5.722, 22.124], [1.935, 4.309, 21.643], [3.529, 8.315, 20.276], [5.438, 4.306, 21.642], [3.684, 10.972, 22.129], [1.567, 5.581, 16.885], [8.934, 9.557, 21.644], [5.344, 8.28, 19.725], [0.186, 7.163, 23.652], [5.433, 1.585, 21.84], [7.185, 1.914, 23.65], [0.793, 5.82, 13.615], [1.175, 1.096, 16.735], [7.282, 4.993, 19.796], [8.934, 3.06, 23.225], [3.686, 4.355, 23.6], [3.28, 0.895, 19.979], [1.937, 8.308, 23.23], [1.935, 1.587, 21.839], [0.184, 1.915, 23.652], [3.686, 7.161, 23.65], [4.35, 4.211, 17.093], [0.225, 2.853, 20.128], [3.659, 4.15, 19.7], [0.185, 10.974, 22.128], [3.685, 5.722, 22.124], [0.434, 6.494, 18.23], [1.585, 7.93, 18.608], [5.425, 4.527, 18.915], [2.371, 3.837, 16.546], [1.792, 2.618, 18.092], [4.854, 10.38, 15.68], [9.435, 7.917, 18.149], [5.436, 8.309, 23.226], [1.935, 3.06, 23.228], [0.184, 9.605, 23.603], [4.35, 0.611, 17.362], [7.398, 10.989, 20.063], [1.537, 0.571, 14.874], [8.935, 1.584, 21.838], [2.123, 9.522, 19.536], [5.433, 9.557, 21.641], [8.9, 9.479, 19.396], [5.025, 9.277, 18.077], [5.436, 6.834, 21.835], [0.102, 5.611, 19.994], [7.182, 9.606, 23.6], [1.526, 2.239, 12.482], [7.185, 4.356, 23.602], [5.376, 6.492, 18.714], [0.182, 4.356, 23.599], [0.184, 5.724, 22.125], [8.935, 8.309, 23.229], [8.936, 6.836, 21.838], [8.909, 4.655, 14.659], [9.239, 4.033, 19.633], [9.424, 6.692, 13.963], [3.52, 1.703, 14.01], [5.066, 8.246, 15.811], [0.32, 3.652, 13.662], [10.099, 8.721, 14.896], [2.906, 6.053, 14.051], [7.163, 2.175, 13.52], [8.31, 2.507, 18.524], [8.32, 1.081, 15.211], [7.779, 4.566, 10.614], [3.752, 6.651, 12.249], [3.316, 10.111, 13.201], [5.825, 3.276, 14.951], [7.618, 6.685, 17.934], [8.677, 3.376, 16.335], [3.256, 1.91, 16.217], [0.415, 2.913, 15.93], [5.395, 8.351, 13.576], [5.805, 1.858, 18.263], [0.205, 10.276, 19.978]]}, "notes_on_the_results": {"known_limit": "Where our DFT code holds a lanthanide's 4f shell in the core, it uses pslibrary's PAW files with an added f projector. That projector was set by agreement with VASP, so a repeat in VASP isn't wholly independent. "}, "run_times": ["melt and quench of 2 cells with the learned potential PET-MAD, 64 runs (164 atoms): 2,476 to 5,236 s each on 4 vCPUs (AMD EPYC, Intel Xeon).", "r²SCAN relaxation in VASP, 128 runs (164 atoms): 1,748 to 6,874 s each on 16 vCPUs (AMD EPYC, Intel Xeon).", "HSE06 single point in VASP, 4 runs (164 atoms): 1,313 to 2,103 s each on 16 vCPUs (AMD EPYC, Intel Xeon)."]}